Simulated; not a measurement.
{"formula": "MgZn3S4", "space_group": "I-42m", "property": "point defect", "of": {"defect": "Zn vacancy", "site": ["Zn", "4d", 0, 0.5, 0.25]}, "method": {"name": "r²SCAN supercell at one k-point, searched from several starting structures in PBEsol, corrected for its size, and set against HSE06's band edges", "program": "VASP 6.6.1, with our DFT code for the band edges and the permittivity, and pydefect 0.10.1 for the correction", "known_error": "This sort of defect wasn't checked systematically, but donors' levels deeper than 0.1 eV were 0.4 eV from measured ones on average, and anion vacancies' 0.6 eV, and localised holes were up to 0.8 eV too deep; formation energies were 0.5 eV off for Schottky and Frenkel pairs, nearly all in halides, and a like calculation of neutral oxygen vacancies was 0.8 eV off."}, "notes": ["At a charge of 0 or above, the vacancy's holes can bond the anions around it in many ways. So further starting structures brought those anions together, or moved one towards the empty site. The most promising new structures, if any, were also relaxed in r²SCAN, and count where it finds them clearly lower. A still lower one isn't ruled out.", "The remaining notes are on the crystal's structure and ground state.", "The gap in r²SCAN is typically 20 to 30% too narrow, by our tests."], "caution": "Some of these results are doubtful; see the notes after them.", "structure": {"cell": {"a": 5.459, "c": 10.907}, "sites": [["Mg", "2a", 0, 0, 0], ["Zn", "2b", 0, 0, 0.5], ["Zn", "4d", 0, 0.5, 0.25], ["S", "8i", 0.2423, 0.2423, 0.3718]], "relaxed_in": "r²SCAN", "starting_structure": "a calculated one from the Alexandria database"}, "values": {"host_band_gap_eV": 3.62, "stable_charges": [2, 0, -1, -2], "transition_levels": [{"charges": "+2/0", "above_valence_band_eV": 0.65, "below_conduction_band_eV": 2.96}, {"charges": "0/-1", "above_valence_band_eV": null, "below_conduction_band_eV": null}, {"charges": "-1/-2", "above_valence_band_eV": 1.63, "below_conduction_band_eV": 1.99, "kind": "hole localised at the defect"}], "formation_energy_with_fermi_level_at_valence_band_top_eV": {"+4": 1.84, "+3": 1.48, "+2": 1.46, "+1": 2.59, "0": 2.76, "-1": 3.48, "-2": 5.11}, "formation_energy_with_fermi_level_in_mid_gap_eV": 1.49, "growth_for_these_energies": {"favours_the_defect": "most", "chemical_potentials_from_elements_at_0_K_eV": {"Zn": -1.96}, "in_equilibrium_with": ["the phases into which the crystal would decompose, in its place", "elemental S", "solid ZnS from the Materials Project"]}, "opposite_growth": {"chemical_potentials_from_elements_at_0_K_eV": {"Zn": 0.0}, "in_equilibrium_with": ["the phases into which the crystal would decompose, in its place", "elemental Zn"], "adds_to_formation_energy_eV": 1.96}, "unpaired_electrons": {"+2": 0, "0": 0, "-1": 1, "-2": 0}, "capture_of_a_carrier": {"charge_before": -1, "captures": "electron", "zero_phonon_line_eV": 1.99, "relaxation_energy_eV": 0.5, "mean_phonon_energy_meV": 28, "huang_rhys_factor": 17.6, "classical_barrier_to_nonradiative_capture_eV": 1.1, "emission_peak_if_radiative_eV": 1.49, "emission_width_at_300_K_eV": 0.4}}, "ground_state": {"method": "r²SCAN", "program": "our DFT code", "energy_above_hull_meV_per_atom": 17, "magnetic_order": "none"}, "notes_on_the_results": {"notes": ["Charges from +4 to −2 were calculated, in a supercell of 48 atoms whose images lie 10.2 Å apart. There, at one mean-value k-point, away from Γ, VASP relaxed 47 defect structures with PBEsol, and then, with r²SCAN, the best at each charge that the defect held. A relaxation stops, often at its first step in the second functional, once it is predicted to gain under 4 meV more in the first or 8 meV in the second, and that gain is counted. One that runs out of steps may have up to 50 meV left. The size correction (after Kumagai and Oba) uses a static permittivity of 7.9 to 8.0 by axis. Of two sites it is on the one that is lowest at a charge of −2, by 0.05 eV in PBEsol. Its other charges were started only there, and on another site its levels may differ.", "Aligned by the mean electrostatic potential, HSE06's valence-band top lies 0.46 eV below r²SCAN's, and its conduction-band bottom 0.16 eV above r²SCAN's, whose gap is 3.00 eV with the supercell's settings. Unless it is said below, a deep level stays put while those edges move, so its depth changes by that edge's shift.", "The level (+2/0) takes more than one electron at once (negative U), and there the charge +1 lies 0.48 eV higher. The level (0/−1) isn't settled, since if the localised hole comes out too deep, it comes out too near the valence band. The crossing (0/−2) doesn't depend on that, and lies 1.18 eV above the valence-band top. At the level (−1/−2) the hole is localised on a single S (one with 1 Mg and 2 Zn neighbours). Its energy is taken from the orbital that it empties, in the distorted cell with that orbital filled, since r²SCAN would spread it out, and moves with the valence-band top from r²SCAN to HSE06.", "At a charge of −2, its 4 nearest S (at first 2.34 Å away) move by under 0.05 Å on average. At a charge of 0, its 4 nearest S (at first 2.34 Å away) move by up to 0.6 Å inwards, and two S have formed a bond of 2.12 Å. At a charge of +2, one S atom nearby moves 2.1 Å, into the empty site, and then has 2 S at 2.10 Å. At a charge of −1 the defect has the localised hole. 64% of its orbital is on one S. The S's 2 bonds to Zn, of 2.26 Å, lengthen by 0.09 Å, and its bond to Mg, of 2.37 Å, lengthens by 0.09 Å. The S moves 0.24 Å relative to those neighbours.", "At a charge of +4 it or the atoms near it can rearrange, but the best such structure that was found misses being stable by 0.39 eV where it comes nearest: one S atom nearby moves 2.0 Å, into the empty site, and then has 2 S at 1.98 to 2.11 Å, while one other S atom moves 2.0 Å towards the site, and 4 atoms have between them formed 3 S–S bonds of 1.98 to 2.11 Å.", "These energies put the crystal 17 meV per atom above its competing phases of other formulas, which is within the functional's error, so it is taken as level with them, which narrows the chemical potentials' range or fixes them.", "At a charge of −1 the defect can capture an electron from the conduction-band bottom, which frees 1.99 eV. The atoms then move, by 2.8 amu^½ Å in mass-weighted distance, and give 0.50 eV to phonons, so the emission peaks at 1.49 eV. Of that relaxation, 0.19 eV is the correction for the cell's size, mostly for the ions' polarisation beyond it. The motion and its forces are only those within the cell. By the forces that set off that motion, the phonons' mean energy is 28 meV, and so the Huang–Rhys factor is 18. That makes the band 0.28 eV wide at half its height in the cold, and 0.40 eV at 300 K. The two states' parabolas cross 1.1 eV up, which is the classical barrier to capture without light. Any error in HSE06's gap passes into these energies. Stiff modes rule the phonons' mean energy, so the Huang–Rhys factor is a lower bound. In our tests in GaN, this method's emission peaks were 0.15 to 0.9 eV too low.", "These numbers aren't settled, and are only for information. Counted from the valence-band top, the runs put the level (0/−1) at 0.73 eV.", "With the Fermi level less than 1.06 eV below the conduction-band bottom its energy is below zero, so it would form until it had pushed the Fermi level back.", "The size correction reaches 2.9 eV, so the energy at a charge of +4 and +3 is less sure. Only the nearest neighbours are listed, so longer bonds may be left out. HSE06 often makes so wide a gap too narrow, by a few tenths of an eV or, in the widest, by over 2 eV, so levels may lie further from one edge or both than is given, and one just inside the true gap may be missed. The edges' error also passes into the formation energies of charged states, and of those with a shallow or localised carrier."]}, "run_times": {"this_property": ["Our DFT code, r²SCAN single point (8 atoms, 75 k-points): 7 s on 4 vCPUs (AMD EPYC).", "Our DFT code, HSE06 single point (8 atoms, 75 k-points): 20 s on 16 vCPUs (AMD EPYC).", "Our DFT code, r²SCAN single point with band energies (8 atoms, 147 k-points, bands at 4 k-points): 10 s on 4 vCPUs (AMD EPYC).", "Our DFT code, r²SCAN DFPT Γ-point phonons, permittivity and Born charges with their ground state (8 atoms, 5×5×5 k-mesh, further k-points of its own for the field's response): 21 s on 16 vCPUs (AMD EPYC).", "pydefect, finite-size charge corrections, 50 runs: 2 to 5 s each on 4 vCPUs, summing to 1.9 min.", "Its runs, timed or not, include those on the perfect crystal, and any on an element, but not those behind its hull of competing phases."]}}